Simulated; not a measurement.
{"series": "Ions by the loss of L from TaF5L (L neutral), in the gas", "what_changes": "the ligand L", "about": "These values are gathered from the members' own records, and the series may have further members that aren't given here. A pair of members is compared in the methods that have both. The methods disagree on it if two put it in opposite orders, each by more than any stated margin, and it's otherwise too close to tell if one is within that margin. Signs are counted likewise. A percentage is null where the mean size is within the margin. Agreement between methods doesn't show that they're right.", "quantities": [{"quantity": "the threshold at 0 K of dissociative ionisation, in eV", "methods_and_checks": ["A threshold is the least energy that an electron has to bring for the parts at rest, with no barrier or resonance calculated, and a negative one means that the step gives out energy. Single points in PySCF, in a triple-zeta basis with diffuse functions (quadruple zeta for CCSD(T)), on ωB97X-D3(BJ) structures, with a shared spin–orbit shift and, unless the value is vertical, zero-point energy. A member may never have been made. Each ion has the lowest form that any start reached. Other isomers weren't searched for, and may lie lower. The check that follows covers only the members that are marked as within it. On 16 measured thresholds of dissociative ionisation (of halomethanes, three hydrides and three carbonyls), ωB97M-V is off by a mean of 0.25 eV (2.1%), which passes the limit of 3% that was set beforehand, as do its trends."], "members": [{"member": "e⁻ + TaF5(C2H4) → TaF5⁺ + C2H4 + 2 e⁻ (L = C2H4, ethylene)", "ωB97M-V": 13.82, "PBE0-D3(BJ)": 13.67, "r²SCAN-D4": 13.76, "B2GP-PLYP-D3(BJ)": 13.85}, {"member": "e⁻ + TaF5(CO) → TaF5⁺ + CO + 2 e⁻ (L = CO, carbonyl)", "ωB97M-V": 13.74, "PBE0-D3(BJ)": 13.65, "r²SCAN-D4": 13.73, "B2GP-PLYP-D3(BJ)": 13.82}, {"member": "e⁻ + TaF5(PH3) → TaF5⁺ + PH3 + 2 e⁻ (L = PH3, phosphine)", "ωB97M-V": 13.92, "PBE0-D3(BJ)": 13.84, "r²SCAN-D4": 13.88, "B2GP-PLYP-D3(BJ)": 14.07, "CCSD(T)": 14.02}, {"member": "e⁻ + TaF5(PMe3) → TaF5⁺ + PMe3 + 2 e⁻ (L = PMe3, trimethylphosphine)", "ωB97M-V": 14.62, "PBE0-D3(BJ)": 14.56, "r²SCAN-D4": 14.58, "B2GP-PLYP-D3(BJ)": 14.78}, {"member": "e⁻ + TaF5(AsH3) → TaF5⁺ + AsH3 + 2 e⁻ (L = AsH3, arsine)", "ωB97M-V": 13.8, "PBE0-D3(BJ)": 13.71, "r²SCAN-D4": 13.74, "B2GP-PLYP-D3(BJ)": 13.96, "CCSD(T)": 13.87}, {"member": "e⁻ + TaF5(NH3) → TaF5⁺ + NH3 + 2 e⁻ (L = NH3, ammine)", "ωB97M-V": 14.69, "PBE0-D3(BJ)": 14.54, "r²SCAN-D4": 14.61, "B2GP-PLYP-D3(BJ)": 14.74, "CCSD(T)": 14.76}, {"member": "e⁻ + TaF5(NHMe2) → TaF5⁺ + HNMe2 + 2 e⁻ (L = NHMe2, dimethylamine)", "ωB97M-V": 14.9, "PBE0-D3(BJ)": 14.7, "r²SCAN-D4": 14.8, "B2GP-PLYP-D3(BJ)": 14.98}, {"member": "e⁻ + TaF5(NMe3) → TaF5⁺ + NMe3 + 2 e⁻ (L = NMe3, trimethylamine)", "ωB97M-V": 14.84, "PBE0-D3(BJ)": 14.59, "r²SCAN-D4": 14.7, "B2GP-PLYP-D3(BJ)": 14.94}, {"member": "e⁻ + TaF5(py) → TaF5⁺ + pyridine + 2 e⁻ (L = py, pyridine)", "ωB97M-V": 14.83, "PBE0-D3(BJ)": 14.65, "r²SCAN-D4": 14.75, "B2GP-PLYP-D3(BJ)": 14.93}, {"member": "e⁻ + TaF5(NCMe) → TaF5⁺ + MeCN + 2 e⁻ (L = NCMe, acetonitrile)", "ωB97M-V": 14.35, "PBE0-D3(BJ)": 14.2, "r²SCAN-D4": 14.29, "B2GP-PLYP-D3(BJ)": 14.42}, {"member": "e⁻ + TaF5(OH2) → TaF5⁺ + H2O + 2 e⁻ (L = OH2, aqua)", "ωB97M-V": 14.28, "PBE0-D3(BJ)": 14.1, "r²SCAN-D4": 14.21, "B2GP-PLYP-D3(BJ)": 14.3, "CCSD(T)": 14.33}, {"member": "e⁻ + TaF5(OMe2) → TaF5⁺ + Me2O + 2 e⁻ (L = OMe2, dimethyl ether)", "ωB97M-V": 14.51, "PBE0-D3(BJ)": 14.27, "r²SCAN-D4": 14.4, "B2GP-PLYP-D3(BJ)": 14.57}, {"member": "e⁻ + TaF5(thf) → TaF5⁺ + THF + 2 e⁻ (L = thf, tetrahydrofuran)", "ωB97M-V": 14.69, "PBE0-D3(BJ)": 14.47, "r²SCAN-D4": 14.58, "B2GP-PLYP-D3(BJ)": 14.78}, {"member": "e⁻ + TaF5(SMe2) → TaF5⁺ + Me2S + 2 e⁻ (L = SMe2, dimethyl sulfide)", "ωB97M-V": 14.36, "PBE0-D3(BJ)": 14.23, "r²SCAN-D4": 14.32, "B2GP-PLYP-D3(BJ)": 14.47}], "agreement": {"margin": 0.05, "all methods": {"on_each_member's_sign": {"agree": 14, "disagree": 0}, "on_each_pair's_order": {"agree": 78, "disagree": 1, "too_close_to_tell": 12}}, "PBE0-D3(BJ) against ωB97M-V": {"on_each_member's_sign": {"agree": 14, "disagree": 0}, "on_each_pair's_order": {"agree": 80, "disagree": 1, "too_close_to_tell": 10}, "mean_difference": -0.155, "mean_absolute_difference_as_percent_of_the_mean_size": 1.1, "mean_absolute_difference_in_changes_between_members_as_percent_of_their_mean_size": 14.8}, "r²SCAN-D4 against ωB97M-V": {"on_each_member's_sign": {"agree": 14, "disagree": 0}, "on_each_pair's_order": {"agree": 82, "disagree": 0, "too_close_to_tell": 9}, "mean_difference": -0.0714, "mean_absolute_difference_as_percent_of_the_mean_size": 0.5, "mean_absolute_difference_in_changes_between_members_as_percent_of_their_mean_size": 8.4}, "B2GP-PLYP-D3(BJ) against ωB97M-V": {"on_each_member's_sign": {"agree": 14, "disagree": 0}, "on_each_pair's_order": {"agree": 82, "disagree": 0, "too_close_to_tell": 9}, "mean_difference": 0.09, "mean_absolute_difference_as_percent_of_the_mean_size": 0.6, "mean_absolute_difference_in_changes_between_members_as_percent_of_their_mean_size": 10.7}, "CCSD(T) against ωB97M-V": {"on_each_member's_sign": {"agree": 4, "disagree": 0}, "on_each_pair's_order": {"agree": 6, "disagree": 0}, "mean_difference": 0.0725, "mean_absolute_difference_as_percent_of_the_mean_size": 0.5, "mean_absolute_difference_in_changes_between_members_as_percent_of_their_mean_size": 5.0}}}, {"quantity": "the threshold at 0 K of dissociative attachment, with the electron on what remains, in eV", "methods_and_checks": ["A threshold is the least energy that an electron has to bring for the parts at rest, with no barrier or resonance calculated, and a negative one means that the step gives out energy. Single points in PySCF, in a triple-zeta basis with diffuse functions (quadruple zeta for CCSD(T)), on ωB97X-D3(BJ) structures, with a shared spin–orbit shift and, unless the value is vertical, zero-point energy. A member may never have been made. Each ion has the lowest form that any start reached. Other isomers weren't searched for, and may lie lower. Thresholds of attachment aren't checked against measurements."], "members": [{"member": "e⁻ + TaF5(C2H4) → TaF5⁻ + C2H4 (L = C2H4, ethylene)", "ωB97M-V": -0.74, "PBE0-D3(BJ)": -0.7, "r²SCAN-D4": -0.6, "B2GP-PLYP-D3(BJ)": -0.63}, {"member": "e⁻ + TaF5(CO) → TaF5⁻ + CO (L = CO, carbonyl)", "ωB97M-V": -0.81, "PBE0-D3(BJ)": -0.72, "r²SCAN-D4": -0.63, "B2GP-PLYP-D3(BJ)": -0.66}, {"member": "e⁻ + TaF5(PH3) → TaF5⁻ + PH3 (L = PH3, phosphine)", "ωB97M-V": -0.64, "PBE0-D3(BJ)": -0.53, "r²SCAN-D4": -0.48, "B2GP-PLYP-D3(BJ)": -0.42, "CCSD(T)": -0.57}, {"member": "e⁻ + TaF5(PMe3) → TaF5⁻ + PMe3 (L = PMe3, trimethylphosphine)", "ωB97M-V": 0.06, "PBE0-D3(BJ)": 0.19, "r²SCAN-D4": 0.23, "B2GP-PLYP-D3(BJ)": 0.29}, {"member": "e⁻ + TaF5(AsH3) → TaF5⁻ + AsH3 (L = AsH3, arsine)", "ωB97M-V": -0.75, "PBE0-D3(BJ)": -0.66, "r²SCAN-D4": -0.62, "B2GP-PLYP-D3(BJ)": -0.52, "CCSD(T)": -0.71}, {"member": "e⁻ + TaF5(NH3) → TaF5⁻ + NH3 (L = NH3, ammine)", "ωB97M-V": 0.13, "PBE0-D3(BJ)": 0.17, "r²SCAN-D4": 0.26, "B2GP-PLYP-D3(BJ)": 0.25, "CCSD(T)": 0.18}, {"member": "e⁻ + TaF5(NHMe2) → TaF5⁻ + HNMe2 (L = NHMe2, dimethylamine)", "ωB97M-V": 0.34, "PBE0-D3(BJ)": 0.33, "r²SCAN-D4": 0.44, "B2GP-PLYP-D3(BJ)": 0.5}, {"member": "e⁻ + TaF5(NMe3) → TaF5⁻ + NMe3 (L = NMe3, trimethylamine)", "ωB97M-V": 0.28, "PBE0-D3(BJ)": 0.23, "r²SCAN-D4": 0.34, "B2GP-PLYP-D3(BJ)": 0.45}, {"member": "e⁻ + TaF5(py) → TaF5⁻ + pyridine (L = py, pyridine)", "ωB97M-V": 0.28, "PBE0-D3(BJ)": 0.29, "r²SCAN-D4": 0.39, "B2GP-PLYP-D3(BJ)": 0.45}, {"member": "e⁻ + TaF5(NCMe) → TaF5⁻ + MeCN (L = NCMe, acetonitrile)", "ωB97M-V": -0.21, "PBE0-D3(BJ)": -0.17, "r²SCAN-D4": -0.07, "B2GP-PLYP-D3(BJ)": -0.06}, {"member": "e⁻ + TaF5(OH2) → TaF5⁻ + H2O (L = OH2, aqua)", "ωB97M-V": -0.28, "PBE0-D3(BJ)": -0.27, "r²SCAN-D4": -0.14, "B2GP-PLYP-D3(BJ)": -0.18, "CCSD(T)": -0.25}, {"member": "e⁻ + TaF5(OMe2) → TaF5⁻ + Me2O (L = OMe2, dimethyl ether)", "ωB97M-V": -0.05, "PBE0-D3(BJ)": -0.1, "r²SCAN-D4": 0.04, "B2GP-PLYP-D3(BJ)": 0.09}, {"member": "e⁻ + TaF5(thf) → TaF5⁻ + THF (L = thf, tetrahydrofuran)", "ωB97M-V": 0.14, "PBE0-D3(BJ)": 0.1, "r²SCAN-D4": 0.22, "B2GP-PLYP-D3(BJ)": 0.29}, {"member": "e⁻ + TaF5(SMe2) → TaF5⁻ + Me2S (L = SMe2, dimethyl sulfide)", "ωB97M-V": -0.2, "PBE0-D3(BJ)": -0.14, "r²SCAN-D4": -0.04, "B2GP-PLYP-D3(BJ)": -0.02}], "agreement": {"margin": 0.05, "all methods": {"on_each_member's_sign": {"agree": 12, "disagree": 1, "too_close_to_tell": 1}, "on_each_pair's_order": {"agree": 79, "disagree": 1, "too_close_to_tell": 11}}, "PBE0-D3(BJ) against ωB97M-V": {"on_each_member's_sign": {"agree": 13, "disagree": 0, "too_close_to_tell": 1}, "on_each_pair's_order": {"agree": 81, "disagree": 1, "too_close_to_tell": 9}, "mean_difference": 0.0336, "mean_absolute_difference_as_percent_of_the_mean_size": 15.7, "mean_absolute_difference_in_changes_between_members_as_percent_of_their_mean_size": 14.4}, "r²SCAN-D4 against ωB97M-V": {"on_each_member's_sign": {"agree": 12, "disagree": 0, "too_close_to_tell": 2}, "on_each_pair's_order": {"agree": 82, "disagree": 0, "too_close_to_tell": 9}, "mean_difference": 0.128, "mean_absolute_difference_as_percent_of_the_mean_size": 36.5, "mean_absolute_difference_in_changes_between_members_as_percent_of_their_mean_size": 8.6}, "B2GP-PLYP-D3(BJ) against ωB97M-V": {"on_each_member's_sign": {"agree": 12, "disagree": 0, "too_close_to_tell": 2}, "on_each_pair's_order": {"agree": 82, "disagree": 0, "too_close_to_tell": 9}, "mean_difference": 0.163, "mean_absolute_difference_as_percent_of_the_mean_size": 46.4, "mean_absolute_difference_in_changes_between_members_as_percent_of_their_mean_size": 9.9}, "CCSD(T) against ωB97M-V": {"on_each_member's_sign": {"agree": 4, "disagree": 0}, "on_each_pair's_order": {"agree": 6, "disagree": 0}, "mean_difference": 0.0475, "mean_absolute_difference_as_percent_of_the_mean_size": 10.6, "mean_absolute_difference_in_changes_between_members_as_percent_of_their_mean_size": 4.3}}}]}